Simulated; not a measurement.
{"material": "amorphous Al₀.₈Ca₀.₂O₁.₄ on GaN", "family": "amorphous insulators on GaN and silicon carbide", "design": {"channel": "GaN", "host": "Al", "guest": "Ca", "share": 0.2, "nitrogen": 0}, "what": "one periodic stack of amorphous Al₀.₈Ca₀.₂O₁.₄ and GaN(0001), with two interfaces", "formula": "Al44Ca11Ga120H18N120O86", "method": "Quenched from the melt with the learned potential PET-MAD, and partly relaxed in r²SCAN with the channel's inner planes held. The barriers use this stack's line-up, HSE06 edges for the channel, and dielectric-dependent PBE0 edges for the vibrating glass. The channel is two mirrored halves, whose backs are capped with hydrogen and face each other across a gap.", "check_against_measurements": {"summary": "Barriers for holes were compared with 18 photoemission values from three groups, mostly of simple oxides on GaN. A change of insulator within one group's values was 0.63 eV off, against 1.03 eV for predicting no change, but among the metal oxides alone it was hardly better than predicting no change. Barriers for electrons failed the same check (1.6 eV off, no better than no change), and oxynitrides, the interface's own dipole and the other properties are unchecked.", "properties": {"barrier for holes": {"bar": "missed, with an error in a change of 0.63 eV, where 0.5 was allowed and predicting no change gives 1.03", "least_change_taken_as_resolved": "0.65 eV"}}, "failed": {"barrier for electrons": "an error in a change of 1.63 eV, against a bar of 0.50 and 1.60 for predicting no change"}}, "known_limit": "Against 12 measured cases on GaN and SiC, ten of this method's conduction edges were within about 0.8 eV, as often high as low. MgO's was about 3 eV too low, and that of an oxide of Al and Ti 1.5 eV too high. So a change in the barrier for electrons between insulators was no better than predicting none.", "caveats": ["By our own rule, a cell is partly crystallised if its cations' strongest Bragg peak is over half a perfect crystal's. Glassy ones have 0.15 to 0.4 of it, and some lie between.", "The hybrid's gaps of these glasses can miss those of real films by about 2 eV either way. Silica's is 9.9 eV against a measured 8.9 (Afanas'ev and Stesmans, 2000), and MgO's barriers on GaN are 2.3 eV for holes and 0.1 for electrons, against a measured 1.2 and 2.8 (Supardan and colleagues, 2019)."], "against_photoemission": "This very pair wasn't compared. In the check's Al₂O₃ on GaN, the insulator's conduction edge over the channel's valence edge is 0.13 eV above the median of 3 series of measurements (whose values span 0.8 eV), and the barrier for holes is within 0.1 eV of the median of 2 series of measurements (whose values span 0.8 eV). This design may miss by another amount.", "quench_ps": 13.8, "partly_crystallised": false, "strongest_bragg_peak_of_the_cations": 0.161, "barriers_ev": {"electrons": 1.97, "holes": 1.863}, "r2scan_gap_at_one_k_point_ev": 2.002, "largest_force_left_ev_angstrom": 0.041, "structure_from_learned_potential": {"lattice_angstrom": [[9.567, 5.524, 0.0], [-9.567, 5.524, 0.0], [0.0, 0.0, 47.455]], "sites_fractional": [["Ga", 0.9979, 0.4917, 0.5934], ["Ga", 0.1549, 0.8262, 0.5938], ["Ga", 0.9969, 0.9939, 0.5894], ["Ga", 0.1598, 0.3249, 0.5918], ["Ga", 0.3191, 0.6535, 0.5899], ["Ga", 0.3302, 0.1656, 0.589], ["Ga", 0.4976, 0.496, 0.5903], ["Ga", 0.6559, 0.8228, 0.5888], ["Ga", 0.4877, 0.9872, 0.593], ["Ga", 0.6608, 0.3248, 0.5925], ["Ga", 0.8292, 0.66, 0.5901], ["Ga", 0.8266, 0.153, 0.5956], ["N", 0.1575, 0.662, 0.5781], ["N", 0.3247, 0.9938, 0.579], ["N", 0.1616, 0.1624, 0.5767], ["N", 0.3275, 0.4905, 0.5778], ["N", 0.489, 0.8234, 0.5769], ["N", 0.4998, 0.33, 0.5768], ["N", 0.6633, 0.6603, 0.5764], ["N", 0.8264, 0.9916, 0.5786], ["N", 0.6604, 0.1557, 0.5803], ["N", 0.8299, 0.4915, 0.5793], ["N", 0.9937, 0.8268, 0.5767], ["N", 0.9909, 0.3207, 0.5787], ["Ga", 0.1648, 0.6664, 0.537], ["Ga", 0.332, 0.9983, 0.5373], ["Ga", 0.1662, 0.1669, 0.536], ["Ga", 0.3326, 0.4985, 0.5365], ["Ga", 0.4983, 0.8325, 0.5363], ["Ga", 0.5009, 0.3333, 0.5362], ["Ga", 0.6666, 0.6659, 0.5359], ["Ga", 0.8327, 0.0001, 0.5369], ["Ga", 0.6663, 0.1649, 0.538], ["Ga", 0.8333, 0.4985, 0.5373], ["Ga", 0.9999, 0.8325, 0.5362], ["Ga", 0.9983, 0.3312, 0.5375], ["N", 0.0, 0.5, 0.523], ["N", 0.1667, 0.8333, 0.523], ["N", 0.0, 0.0, 0.523], ["N", 0.1667, 0.3333, 0.523], ["N", 0.3333, 0.6667, 0.523], ["N", 0.3333, 0.1667, 0.523], ["N", 0.5, 0.5, 0.523], ["N", 0.6667, 0.8333, 0.523], ["N", 0.5, 0.0, 0.523], ["N", 0.6667, 0.3333, 0.523], ["N", 0.8333, 0.6667, 0.523], ["N", 0.8333, 0.1667, 0.523], ["Ga", 0.0, 0.5, 0.4818], ["Ga", 0.1667, 0.8333, 0.4818], ["Ga", 0.0, 0.0, 0.4818], ["Ga", 0.1667, 0.3333, 0.4818], ["Ga", 0.3333, 0.6667, 0.4818], ["Ga", 0.3333, 0.1667, 0.4818], ["Ga", 0.5, 0.5, 0.4818], ["Ga", 0.6667, 0.8333, 0.4818], ["Ga", 0.5, 0.0, 0.4818], ["Ga", 0.6667, 0.3333, 0.4818], ["Ga", 0.8333, 0.6667, 0.4818], ["Ga", 0.8333, 0.1667, 0.4818], ["N", 0.1667, 0.6667, 0.4683], ["N", 0.3333, 1.0, 0.4683], ["N", 0.1667, 0.1667, 0.4683], ["N", 0.3333, 0.5, 0.4683], ["N", 0.5, 0.8333, 0.4683], ["N", 0.5, 0.3333, 0.4683], ["N", 0.6667, 0.6667, 0.4683], ["N", 0.8333, 1.0, 0.4683], ["N", 0.6667, 0.1667, 0.4683], ["N", 0.8333, 0.5, 0.4683], ["N", 0.0, 0.8333, 0.4683], ["N", 1.0, 0.3333, 0.4683], ["Ga", 0.1667, 0.6667, 0.4271], ["Ga", 0.3333, 1.0, 0.4271], ["Ga", 0.1667, 0.1667, 0.4271], ["Ga", 0.3333, 0.5, 0.4271], ["Ga", 0.5, 0.8333, 0.4271], ["Ga", 0.5, 0.3333, 0.4271], ["Ga", 0.6667, 0.6667, 0.4271], ["Ga", 0.8333, 1.0, 0.4271], ["Ga", 0.6667, 0.1667, 0.4271], ["Ga", 0.8333, 0.5, 0.4271], ["Ga", 0.0, 0.8333, 0.4271], ["Ga", 1.0, 0.3333, 0.4271], ["N", 0.0, 0.5, 0.4136], ["N", 0.1667, 0.8333, 0.4136], ["N", 0.0, 0.0, 0.4136], ["N", 0.1667, 0.3333, 0.4136], ["N", 0.3333, 0.6667, 0.4136], ["N", 0.3333, 0.1667, 0.4136], ["N", 0.5, 0.5, 0.4136], ["N", 0.6667, 0.8333, 0.4136], ["N", 0.5, 0.0, 0.4136], ["N", 0.6667, 0.3333, 0.4136], ["N", 0.8333, 0.6667, 0.4136], ["N", 0.8333, 0.1667, 0.4136], ["Ga", 0.0, 0.5, 0.3723], ["Ga", 0.1667, 0.8333, 0.3723], ["Ga", 0.0, 0.0, 0.3723], ["Ga", 0.1667, 0.3333, 0.3723], ["Ga", 0.3333, 0.6667, 0.3723], ["Ga", 0.3333, 0.1667, 0.3723], ["Ga", 0.5, 0.5, 0.3723], ["Ga", 0.6667, 0.8333, 0.3723], ["Ga", 0.5, 0.0, 0.3723], ["Ga", 0.6667, 0.3333, 0.3723], ["Ga", 0.8333, 0.6667, 0.3723], ["Ga", 0.8333, 0.1667, 0.3723], ["N", 0.1667, 0.6667, 0.3588], ["N", 0.3333, 1.0, 0.3588], ["N", 0.1667, 0.1667, 0.3588], ["N", 0.3333, 0.5, 0.3588], ["N", 0.5, 0.8333, 0.3588], ["N", 0.5, 0.3333, 0.3588], ["N", 0.6667, 0.6667, 0.3588], ["N", 0.8333, 1.0, 0.3588], ["N", 0.6667, 0.1667, 0.3588], ["N", 0.8333, 0.5, 0.3588], ["N", 0.0, 0.8333, 0.3588], ["N", 1.0, 0.3333, 0.3588], ["H", 0.3333, 1.0, 0.3373], ["H", 0.1667, 0.1667, 0.3373], ["H", 0.3333, 0.5, 0.3373], ["H", 0.5, 0.8333, 0.3373], ["H", 0.6667, 0.6667, 0.3373], ["H", 0.6667, 0.1667, 0.3373], ["H", 0.8333, 0.5, 0.3373], ["H", 0.0, 0.8333, 0.3373], ["H", 1.0, 0.3333, 0.3373], ["Ga", 0.0073, 0.5041, 0.0016], ["Ga", 0.1668, 0.8372, 0.997], ["Ga", 0.0084, 0.0114, 0.0013], ["Ga", 0.1728, 0.3391, 0.0005], ["Ga", 0.3473, 0.6754, 0.9975], ["Ga", 0.3398, 0.1821, 0.0005], ["Ga", 0.5049, 0.5055, 0.0009], ["Ga", 0.6799, 0.8421, 0.9998], ["Ga", 0.5057, 0.0043, 0.0017], ["Ga", 0.6693, 0.3411, 0.0027], ["Ga", 0.8328, 0.6664, 0.9996], ["Ga", 0.8403, 0.1775, 0.0011], ["N", 0.1767, 0.6749, 0.0117], ["N", 0.3348, 0.0054, 0.0109], ["N", 0.1702, 0.1734, 0.0154], ["N", 0.3392, 0.5073, 0.0133], ["N", 0.5106, 0.84, 0.0138], ["N", 0.5061, 0.3413, 0.0156], ["N", 0.6741, 0.6753, 0.0137], ["N", 0.8401, 0.0101, 0.0135], ["N", 0.6709, 0.1735, 0.0142], ["N", 0.84, 0.5054, 0.0142], ["N", 0.0006, 0.8369, 0.0122], ["N", 0.0051, 0.3391, 0.0149], ["Ga", 0.1693, 0.6685, 0.0538], ["Ga", 0.3327, 0.0005, 0.0538], ["Ga", 0.167, 0.1678, 0.0555], ["Ga", 0.334, 0.5012, 0.0543], ["Ga", 0.5011, 0.8332, 0.0547], ["Ga", 0.5002, 0.3342, 0.0557], ["Ga", 0.6679, 0.6679, 0.0548], ["Ga", 0.834, 0.0011, 0.0548], ["Ga", 0.6674, 0.1675, 0.0552], ["Ga", 0.8344, 0.501, 0.0552], ["Ga", 0.0001, 0.8334, 0.0541], ["Ga", 0.0009, 0.3339, 0.0553], ["N", 0.0, 0.5, 0.0682], ["N", 0.1667, 0.8333, 0.0682], ["N", 0.0, 0.0, 0.0682], ["N", 0.1667, 0.3333, 0.0682], ["N", 0.3333, 0.6667, 0.0682], ["N", 0.3333, 0.1667, 0.0682], ["N", 0.5, 0.5, 0.0682], ["N", 0.6667, 0.8333, 0.0682], ["N", 0.5, 0.0, 0.0682], ["N", 0.6667, 0.3333, 0.0682], ["N", 0.8333, 0.6667, 0.0682], ["N", 0.8333, 0.1667, 0.0682], ["Ga", 0.0, 0.5, 0.1095], ["Ga", 0.1667, 0.8333, 0.1095], ["Ga", 0.0, 0.0, 0.1095], ["Ga", 0.1667, 0.3333, 0.1095], ["Ga", 0.3333, 0.6667, 0.1095], ["Ga", 0.3333, 0.1667, 0.1095], ["Ga", 0.5, 0.5, 0.1095], ["Ga", 0.6667, 0.8333, 0.1095], ["Ga", 0.5, 0.0, 0.1095], ["Ga", 0.6667, 0.3333, 0.1095], ["Ga", 0.8333, 0.6667, 0.1095], ["Ga", 0.8333, 0.1667, 0.1095], ["N", 0.1667, 0.6667, 0.1229], ["N", 0.3333, 1.0, 0.1229], ["N", 0.1667, 0.1667, 0.1229], ["N", 0.3333, 0.5, 0.1229], ["N", 0.5, 0.8333, 0.1229], ["N", 0.5, 0.3333, 0.1229], ["N", 0.6667, 0.6667, 0.1229], ["N", 0.8333, 1.0, 0.1229], ["N", 0.6667, 0.1667, 0.1229], ["N", 0.8333, 0.5, 0.1229], ["N", 0.0, 0.8333, 0.1229], ["N", 1.0, 0.3333, 0.1229], ["Ga", 0.1667, 0.6667, 0.1642], ["Ga", 0.3333, 1.0, 0.1642], ["Ga", 0.1667, 0.1667, 0.1642], ["Ga", 0.3333, 0.5, 0.1642], ["Ga", 0.5, 0.8333, 0.1642], ["Ga", 0.5, 0.3333, 0.1642], ["Ga", 0.6667, 0.6667, 0.1642], ["Ga", 0.8333, 1.0, 0.1642], ["Ga", 0.6667, 0.1667, 0.1642], ["Ga", 0.8333, 0.5, 0.1642], ["Ga", 0.0, 0.8333, 0.1642], ["Ga", 1.0, 0.3333, 0.1642], ["N", 0.0, 0.5, 0.1777], ["N", 0.1667, 0.8333, 0.1777], ["N", 0.0, 0.0, 0.1777], ["N", 0.1667, 0.3333, 0.1777], ["N", 0.3333, 0.6667, 0.1777], ["N", 0.3333, 0.1667, 0.1777], ["N", 0.5, 0.5, 0.1777], ["N", 0.6667, 0.8333, 0.1777], ["N", 0.5, 0.0, 0.1777], ["N", 0.6667, 0.3333, 0.1777], ["N", 0.8333, 0.6667, 0.1777], ["N", 0.8333, 0.1667, 0.1777], ["Ga", 0.0, 0.5, 0.2189], ["Ga", 0.1667, 0.8333, 0.2189], ["Ga", 0.0, 0.0, 0.2189], ["Ga", 0.1667, 0.3333, 0.2189], ["Ga", 0.3333, 0.6667, 0.2189], ["Ga", 0.3333, 0.1667, 0.2189], ["Ga", 0.5, 0.5, 0.2189], ["Ga", 0.6667, 0.8333, 0.2189], ["Ga", 0.5, 0.0, 0.2189], ["Ga", 0.6667, 0.3333, 0.2189], ["Ga", 0.8333, 0.6667, 0.2189], ["Ga", 0.8333, 0.1667, 0.2189], ["N", 0.1667, 0.6667, 0.2324], ["N", 0.3333, 1.0, 0.2324], ["N", 0.1667, 0.1667, 0.2324], ["N", 0.3333, 0.5, 0.2324], ["N", 0.5, 0.8333, 0.2324], ["N", 0.5, 0.3333, 0.2324], ["N", 0.6667, 0.6667, 0.2324], ["N", 0.8333, 1.0, 0.2324], ["N", 0.6667, 0.1667, 0.2324], ["N", 0.8333, 0.5, 0.2324], ["N", 0.0, 0.8333, 0.2324], ["N", 1.0, 0.3333, 0.2324], ["H", 0.3333, 1.0, 0.2539], ["H", 0.1667, 0.1667, 0.2539], ["H", 0.3333, 0.5, 0.2539], ["H", 0.5, 0.8333, 0.2539], ["H", 0.6667, 0.6667, 0.2539], ["H", 0.6667, 0.1667, 0.2539], ["H", 0.8333, 0.5, 0.2539], ["H", 0.0, 0.8333, 0.2539], ["H", 1.0, 0.3333, 0.2539], ["O", 0.8148, 0.0089, 0.8276], ["O", 0.41, 0.711, 0.9604], ["Ca", 0.0633, 0.2743, 0.7173], ["O", 0.4076, 0.3126, 0.8572], ["Al", 0.0725, 0.0182, 0.6918], ["O", 0.2077, 0.6918, 0.6861], ["O", 0.816, 0.6145, 0.9601], ["Al", 0.3424, 0.6522, 0.6988], ["O", 0.961, 0.8843, 0.9185], ["O", 0.265, 0.6449, 0.7703], ["O", 0.1536, 0.3707, 0.9635], ["O", 0.6704, 0.4118, 0.8326], ["Al", 0.977, 0.6368, 0.948], ["O", 0.4465, 0.8503, 0.8576], ["O", 0.9086, 0.3346, 0.7499], ["Al", 0.4571, 0.7795, 0.64], ["Al", 0.2873, 0.3533, 0.841], ["O", 0.0072, 0.1212, 0.6771], ["Ca", 0.7014, 0.7805, 0.7084], ["O", 0.4781, 0.7899, 0.6766], ["Ca", 0.8709, 0.8714, 0.8748], ["Al", 0.0766, 0.5471, 0.7034], ["Al", 0.1242, 0.8738, 0.9204], ["O", 0.4683, 0.3337, 0.6801], ["O", 0.6983, 0.0351, 0.7654], ["Al", 0.5566, 0.9533, 0.7871], ["Al", 0.6456, 0.4803, 0.9456], ["O", 0.0124, 0.4652, 0.6308], ["Al", 0.5242, 0.6246, 0.8036], ["Al", 0.0036, 0.0761, 0.8296], ["Ca", 0.353, 0.4697, 0.9356], ["Al", 0.0335, 0.7972, 0.8247], ["Al", 0.1768, 0.5004, 0.8834], ["O", 0.0283, 0.0062, 0.6282], ["O", 0.4127, 0.5237, 0.8309], ["O", 0.1713, 0.3589, 0.8658], ["O", 0.5844, 0.4524, 0.9112], ["O", 0.695, 0.6467, 0.8083], ["O", 0.5346, 0.5033, 0.6291], ["Al", 0.5447, 0.9475, 0.6977], ["Al", 0.4984, 0.3375, 0.6424], ["Al", 0.064, 0.2193, 0.892], ["O", 0.8173, 0.8568, 0.6615], ["Al", 0.8329, 0.0263, 0.6626], ["Al", 0.3035, 0.7994, 0.7512], ["Al", 0.8087, 0.417, 0.7395], ["O", 0.2573, 0.0396, 0.9292], ["O", 0.9548, 0.5784, 0.7229], ["O", 0.9681, 0.1175, 0.7735], ["Ca", 0.8276, 0.8711, 0.7805], ["Al", 0.7194, 0.0819, 0.8997], ["O", 0.4895, 0.0652, 0.6889], ["Al", 0.3178, 0.0244, 0.7978], ["Al", 0.3413, 0.9322, 0.858], ["O", 0.9971, 0.5009, 0.9614], ["Al", 0.5089, 0.2535, 0.8377], ["O", 0.1981, 0.5247, 0.7241], ["O", 0.0531, 0.3761, 0.9099], ["O", 0.7239, 0.005, 0.693], ["O", 0.8818, 0.2767, 0.806], ["O", 0.1618, 0.2275, 0.8157], ["O", 0.2143, 0.864, 0.8858], ["O", 0.5794, 0.8962, 0.9109], ["Ca", 0.8183, 0.3169, 0.6566], ["Al", 0.0096, 0.3587, 0.9462], ["Al", 0.7791, 0.1544, 0.8309], ["O", 0.4447, 0.1956, 0.8042], ["O", 0.8742, 0.079, 0.9128], ["O", 0.1763, 0.853, 0.7382], ["O", 0.8247, 0.6838, 0.6291], ["O", 0.6054, 0.7768, 0.6268], ["Al", 0.9915, 0.7585, 0.7226], ["O", 0.6533, 0.1785, 0.9155], ["Al", 0.2342, 0.0406, 0.7402], ["O", 0.3024, 0.6273, 0.6293], ["O", 0.3914, 0.9366, 0.7775], ["Ca", 0.4932, 0.3498, 0.7657], ["Al", 0.8845, 0.9642, 0.9385], ["O", 0.4669, 0.5452, 0.7718], ["Al", 0.1945, 0.1419, 0.9439], ["O", 0.6488, 0.3291, 0.9628], ["O", 0.0284, 0.089, 0.866], ["O", 0.6301, 0.7783, 0.8645], ["Al", 0.6739, 0.191, 0.9508], ["Al", 0.4517, 0.4887, 0.6871], ["Al", 0.3244, 0.528, 0.7508], ["O", 0.6038, 0.0401, 0.8201], ["O", 0.9911, 0.9235, 0.8157], ["O", 0.1983, 0.241, 0.9153], ["O", 0.8117, 0.1242, 0.6351], ["O", 0.3022, 0.4936, 0.6746], ["O", 0.5591, 0.8027, 0.8035], ["Al", 0.1676, 0.1624, 0.6443], ["Al", 0.1474, 0.1919, 0.778], ["O", 0.9553, 0.64, 0.805], ["Al", 0.8554, 0.1885, 0.7725], ["O", 0.4028, 0.1744, 0.7329], ["O", 0.4463, 0.5804, 0.7187], ["O", 0.1562, 0.3129, 0.6319], ["O", 0.4437, 0.9245, 0.6297], ["Al", 0.4844, 0.7648, 0.8845], ["O", 0.015, 0.6744, 0.9132], ["O", 0.7188, 0.8803, 0.9592], ["O", 0.3366, 0.214, 0.6268], ["O", 0.026, 0.0521, 0.9626], ["O", 0.3279, 0.25, 0.9666], ["O", 0.1077, 0.0712, 0.7261], ["O", 0.4317, 0.828, 0.7258], ["O", 0.7357, 0.4485, 0.7705], ["O", 0.0147, 0.8344, 0.6871], ["O", 0.6375, 0.3145, 0.6319], ["O", 0.6212, 0.6117, 0.6781], ["Al", 0.1593, 0.4659, 0.6493], ["O", 0.5382, 0.5272, 0.9636], ["O", 0.228, 0.3392, 0.7567], ["O", 0.864, 0.7823, 0.739], ["O", 0.3505, 0.6061, 0.8971], ["O", 0.4584, 0.1101, 0.8608], ["O", 0.114, 0.801, 0.9592], ["O", 0.1148, 0.5864, 0.8634], ["O", 0.1102, 0.817, 0.6315], ["Al", 0.0643, 0.6945, 0.8779], ["Ca", 0.4376, 0.2095, 0.9013], ["Al", 0.5528, 0.8646, 0.9478], ["O", 0.2121, 0.0681, 0.7762], ["O", 0.8444, 0.2225, 0.9618], ["Al", 0.9677, 0.8332, 0.6461], ["Al", 0.6745, 0.6797, 0.6445], ["Al", 0.511, 0.2223, 0.7028], ["Ca", 0.2776, 0.9083, 0.6638], ["Ca", 0.5944, 0.5355, 0.862], ["O", 0.768, 0.1465, 0.8667], ["O", 0.6836, 0.3319, 0.7138], ["O", 0.5572, 0.0164, 0.9636], ["O", 0.2194, 0.0836, 0.6712], ["Al", 0.613, 0.8907, 0.8372], ["O", 0.9586, 0.7381, 0.8583], ["Al", 0.7661, 0.5329, 0.8042], ["O", 0.0197, 0.4, 0.6819], ["O", 0.2292, 0.9019, 0.8262], ["Ca", 0.0488, 0.5055, 0.792]]}, "structure_after_r2scan": {"lattice_angstrom": [[9.567, 5.524, 0.0], [-9.567, 5.524, 0.0], [0.0, 0.0, 47.455]], "sites_fractional": [["Ga", 0.9984, 0.4922, 0.5932], ["Ga", 0.1558, 0.827, 0.5936], ["Ga", 0.9981, 0.9949, 0.5892], ["Ga", 0.1606, 0.326, 0.5917], ["Ga", 0.3204, 0.6546, 0.5898], ["Ga", 0.3307, 0.1667, 0.589], ["Ga", 0.4986, 0.4967, 0.5902], ["Ga", 0.6565, 0.8236, 0.5887], ["Ga", 0.4887, 0.9881, 0.5929], ["Ga", 0.6613, 0.3256, 0.5924], ["Ga", 0.8299, 0.6614, 0.5899], ["Ga", 0.8278, 0.1542, 0.5953], ["N", 0.1584, 0.6627, 0.5781], ["N", 0.3257, 0.995, 0.5789], ["N", 0.1625, 0.1635, 0.5766], ["N", 0.3285, 0.4914, 0.5777], ["N", 0.4899, 0.8243, 0.5768], ["N", 0.5004, 0.3308, 0.5767], ["N", 0.6638, 0.6613, 0.5763], ["N", 0.8273, 0.9922, 0.5785], ["N", 0.6614, 0.1567, 0.5802], ["N", 0.8305, 0.4926, 0.5792], ["N", 0.9948, 0.8278, 0.5766], ["N", 0.992, 0.3216, 0.5785], ["Ga", 0.1649, 0.6665, 0.537], ["Ga", 0.3321, 0.9985, 0.5373], ["Ga", 0.1664, 0.1672, 0.536], ["Ga", 0.3327, 0.4986, 0.5365], ["Ga", 0.4983, 0.8326, 0.5362], ["Ga", 0.5009, 0.3334, 0.5362], ["Ga", 0.6667, 0.666, 0.5359], ["Ga", 0.8328, 0.0002, 0.5369], ["Ga", 0.6664, 0.165, 0.538], ["Ga", 0.8333, 0.4986, 0.5374], ["Ga", 1.0, 0.8327, 0.5362], ["Ga", 0.9985, 0.3313, 0.5375], ["N", 0.0, 0.5, 0.523], ["N", 0.1667, 0.8333, 0.523], ["N", 0.0, 0.0, 0.523], ["N", 0.1667, 0.3333, 0.523], ["N", 0.3333, 0.6667, 0.523], ["N", 0.3333, 0.1667, 0.523], ["N", 0.5, 0.5, 0.523], ["N", 0.6667, 0.8333, 0.523], ["N", 0.5, 0.0, 0.523], ["N", 0.6667, 0.3333, 0.523], ["N", 0.8333, 0.6667, 0.523], ["N", 0.8333, 0.1667, 0.523], ["Ga", 0.0, 0.5, 0.4818], ["Ga", 0.1667, 0.8333, 0.4818], ["Ga", 0.0, 0.0, 0.4818], ["Ga", 0.1667, 0.3333, 0.4818], ["Ga", 0.3333, 0.6667, 0.4818], ["Ga", 0.3333, 0.1667, 0.4818], ["Ga", 0.5, 0.5, 0.4818], ["Ga", 0.6667, 0.8333, 0.4818], ["Ga", 0.5, 0.0, 0.4818], ["Ga", 0.6667, 0.3333, 0.4818], ["Ga", 0.8333, 0.6667, 0.4818], ["Ga", 0.8333, 0.1667, 0.4818], ["N", 0.1667, 0.6667, 0.4683], ["N", 0.3333, 1.0, 0.4683], ["N", 0.1667, 0.1667, 0.4683], ["N", 0.3333, 0.5, 0.4683], ["N", 0.5, 0.8333, 0.4683], ["N", 0.5, 0.3333, 0.4683], ["N", 0.6667, 0.6667, 0.4683], ["N", 0.8333, 1.0, 0.4683], ["N", 0.6667, 0.1667, 0.4683], ["N", 0.8333, 0.5, 0.4683], ["N", 0.0, 0.8333, 0.4683], ["N", 1.0, 0.3333, 0.4683], ["Ga", 0.1667, 0.6667, 0.4271], ["Ga", 0.3333, 1.0, 0.4271], ["Ga", 0.1667, 0.1667, 0.4271], ["Ga", 0.3333, 0.5, 0.4271], ["Ga", 0.5, 0.8333, 0.4271], ["Ga", 0.5, 0.3333, 0.4271], ["Ga", 0.6667, 0.6667, 0.4271], ["Ga", 0.8333, 1.0, 0.4271], ["Ga", 0.6667, 0.1667, 0.4271], ["Ga", 0.8333, 0.5, 0.4271], ["Ga", 0.0, 0.8333, 0.4271], ["Ga", 1.0, 0.3333, 0.4271], ["N", 0.0, 0.5, 0.4136], ["N", 0.1667, 0.8333, 0.4136], ["N", 0.0, 0.0, 0.4136], ["N", 0.1667, 0.3333, 0.4136], ["N", 0.3333, 0.6667, 0.4136], ["N", 0.3333, 0.1667, 0.4136], ["N", 0.5, 0.5, 0.4136], ["N", 0.6667, 0.8333, 0.4136], ["N", 0.5, 0.0, 0.4136], ["N", 0.6667, 0.3333, 0.4136], ["N", 0.8333, 0.6667, 0.4136], ["N", 0.8333, 0.1667, 0.4136], ["Ga", 0.0, 0.5, 0.3723], ["Ga", 0.1667, 0.8333, 0.3723], ["Ga", 0.0, 0.0, 0.3723], ["Ga", 0.1667, 0.3333, 0.3723], ["Ga", 0.3333, 0.6667, 0.3723], ["Ga", 0.3333, 0.1667, 0.3723], ["Ga", 0.5, 0.5, 0.3723], ["Ga", 0.6667, 0.8333, 0.3723], ["Ga", 0.5, 0.0, 0.3723], ["Ga", 0.6667, 0.3333, 0.3723], ["Ga", 0.8333, 0.6667, 0.3723], ["Ga", 0.8333, 0.1667, 0.3723], ["N", 0.1667, 0.6667, 0.3588], ["N", 0.3333, 1.0, 0.3588], ["N", 0.1667, 0.1667, 0.3588], ["N", 0.3333, 0.5, 0.3588], ["N", 0.5, 0.8333, 0.3588], ["N", 0.5, 0.3333, 0.3588], ["N", 0.6667, 0.6667, 0.3588], ["N", 0.8333, 1.0, 0.3588], ["N", 0.6667, 0.1667, 0.3588], ["N", 0.8333, 0.5, 0.3588], ["N", 0.0, 0.8333, 0.3588], ["N", 1.0, 0.3333, 0.3588], ["H", 0.3333, 1.0, 0.3373], ["H", 0.1667, 0.1667, 0.3373], ["H", 0.3333, 0.5, 0.3373], ["H", 0.5, 0.8333, 0.3373], ["H", 0.6667, 0.6667, 0.3373], ["H", 0.6667, 0.1667, 0.3373], ["H", 0.8333, 0.5, 0.3373], ["H", 0.0, 0.8333, 0.3373], ["H", 1.0, 0.3333, 0.3373], ["Ga", 0.0074, 0.5041, 0.0013], ["Ga", 0.1668, 0.8366, 0.9967], ["Ga", 0.0091, 0.0116, 0.001], ["Ga", 0.1727, 0.3398, 0.0003], ["Ga", 0.3475, 0.6757, 0.9972], ["Ga", 0.3401, 0.1822, 0.0], ["Ga", 0.5055, 0.5062, 0.0007], ["Ga", 0.6801, 0.8423, 0.9994], ["Ga", 0.5058, 0.0042, 0.0013], ["Ga", 0.6698, 0.341, 0.0023], ["Ga", 0.8331, 0.6666, 0.9994], ["Ga", 0.8407, 0.1773, 0.0008], ["N", 0.1769, 0.6748, 0.0116], ["N", 0.3351, 0.0053, 0.0107], ["N", 0.171, 0.1742, 0.0151], ["N", 0.3397, 0.5078, 0.0131], ["N", 0.5112, 0.8404, 0.0135], ["N", 0.5066, 0.3415, 0.0153], ["N", 0.6747, 0.6758, 0.0135], ["N", 0.8407, 0.0102, 0.0132], ["N", 0.6714, 0.1736, 0.014], ["N", 0.8402, 0.5056, 0.014], ["N", 0.0009, 0.8371, 0.012], ["N", 0.005, 0.3393, 0.0147], ["Ga", 0.1693, 0.6685, 0.0537], ["Ga", 0.3326, 0.0005, 0.0537], ["Ga", 0.1671, 0.168, 0.0553], ["Ga", 0.334, 0.5013, 0.0542], ["Ga", 0.5013, 0.8333, 0.0545], ["Ga", 0.5003, 0.3343, 0.0555], ["Ga", 0.6679, 0.6681, 0.0546], ["Ga", 0.834, 0.0011, 0.0546], ["Ga", 0.6675, 0.1676, 0.0551], ["Ga", 0.8344, 0.501, 0.0551], ["Ga", 1.0, 0.8335, 0.0539], ["Ga", 0.0008, 0.334, 0.0552], ["N", 0.0, 0.5, 0.0682], ["N", 0.1667, 0.8333, 0.0682], ["N", 0.0, 0.0, 0.0682], ["N", 0.1667, 0.3333, 0.0682], ["N", 0.3333, 0.6667, 0.0682], ["N", 0.3333, 0.1667, 0.0682], ["N", 0.5, 0.5, 0.0682], ["N", 0.6667, 0.8333, 0.0682], ["N", 0.5, 0.0, 0.0682], ["N", 0.6667, 0.3333, 0.0682], ["N", 0.8333, 0.6667, 0.0682], ["N", 0.8333, 0.1667, 0.0682], ["Ga", 0.0, 0.5, 0.1095], ["Ga", 0.1667, 0.8333, 0.1095], ["Ga", 0.0, 0.0, 0.1095], ["Ga", 0.1667, 0.3333, 0.1095], ["Ga", 0.3333, 0.6667, 0.1095], ["Ga", 0.3333, 0.1667, 0.1095], ["Ga", 0.5, 0.5, 0.1095], ["Ga", 0.6667, 0.8333, 0.1095], ["Ga", 0.5, 0.0, 0.1095], ["Ga", 0.6667, 0.3333, 0.1095], ["Ga", 0.8333, 0.6667, 0.1095], ["Ga", 0.8333, 0.1667, 0.1095], ["N", 0.1667, 0.6667, 0.1229], ["N", 0.3333, 1.0, 0.1229], ["N", 0.1667, 0.1667, 0.1229], ["N", 0.3333, 0.5, 0.1229], ["N", 0.5, 0.8333, 0.1229], ["N", 0.5, 0.3333, 0.1229], ["N", 0.6667, 0.6667, 0.1229], ["N", 0.8333, 1.0, 0.1229], ["N", 0.6667, 0.1667, 0.1229], ["N", 0.8333, 0.5, 0.1229], ["N", 0.0, 0.8333, 0.1229], ["N", 1.0, 0.3333, 0.1229], ["Ga", 0.1667, 0.6667, 0.1642], ["Ga", 0.3333, 1.0, 0.1642], ["Ga", 0.1667, 0.1667, 0.1642], ["Ga", 0.3333, 0.5, 0.1642], ["Ga", 0.5, 0.8333, 0.1642], ["Ga", 0.5, 0.3333, 0.1642], ["Ga", 0.6667, 0.6667, 0.1642], ["Ga", 0.8333, 1.0, 0.1642], ["Ga", 0.6667, 0.1667, 0.1642], ["Ga", 0.8333, 0.5, 0.1642], ["Ga", 0.0, 0.8333, 0.1642], ["Ga", 1.0, 0.3333, 0.1642], ["N", 0.0, 0.5, 0.1777], ["N", 0.1667, 0.8333, 0.1777], ["N", 0.0, 0.0, 0.1777], ["N", 0.1667, 0.3333, 0.1777], ["N", 0.3333, 0.6667, 0.1777], ["N", 0.3333, 0.1667, 0.1777], ["N", 0.5, 0.5, 0.1777], ["N", 0.6667, 0.8333, 0.1777], ["N", 0.5, 0.0, 0.1777], ["N", 0.6667, 0.3333, 0.1777], ["N", 0.8333, 0.6667, 0.1777], ["N", 0.8333, 0.1667, 0.1777], ["Ga", 0.0, 0.5, 0.2189], ["Ga", 0.1667, 0.8333, 0.2189], ["Ga", 0.0, 0.0, 0.2189], ["Ga", 0.1667, 0.3333, 0.2189], ["Ga", 0.3333, 0.6667, 0.2189], ["Ga", 0.3333, 0.1667, 0.2189], ["Ga", 0.5, 0.5, 0.2189], ["Ga", 0.6667, 0.8333, 0.2189], ["Ga", 0.5, 0.0, 0.2189], ["Ga", 0.6667, 0.3333, 0.2189], ["Ga", 0.8333, 0.6667, 0.2189], ["Ga", 0.8333, 0.1667, 0.2189], ["N", 0.1667, 0.6667, 0.2324], ["N", 0.3333, 1.0, 0.2324], ["N", 0.1667, 0.1667, 0.2324], ["N", 0.3333, 0.5, 0.2324], ["N", 0.5, 0.8333, 0.2324], ["N", 0.5, 0.3333, 0.2324], ["N", 0.6667, 0.6667, 0.2324], ["N", 0.8333, 1.0, 0.2324], ["N", 0.6667, 0.1667, 0.2324], ["N", 0.8333, 0.5, 0.2324], ["N", 0.0, 0.8333, 0.2324], ["N", 1.0, 0.3333, 0.2324], ["H", 0.3333, 1.0, 0.2539], ["H", 0.1667, 0.1667, 0.2539], ["H", 0.3333, 0.5, 0.2539], ["H", 0.5, 0.8333, 0.2539], ["H", 0.6667, 0.6667, 0.2539], ["H", 0.6667, 0.1667, 0.2539], ["H", 0.8333, 0.5, 0.2539], ["H", 0.0, 0.8333, 0.2539], ["H", 1.0, 0.3333, 0.2539], ["O", 0.8127, 0.0045, 0.8277], ["O", 0.4081, 0.7104, 0.9601], ["Ca", 0.0639, 0.2761, 0.7173], ["O", 0.4071, 0.3098, 0.857], ["Al", 0.0728, 0.0197, 0.6917], ["O", 0.2078, 0.6918, 0.6856], ["O", 0.8151, 0.6136, 0.9599], ["Al", 0.3431, 0.6544, 0.6989], ["O", 0.9593, 0.8809, 0.9183], ["O", 0.2645, 0.6444, 0.77], ["O", 0.1541, 0.3698, 0.9632], ["O", 0.6698, 0.4065, 0.8326], ["Al", 0.9759, 0.6347, 0.9478], ["O", 0.4419, 0.8449, 0.857], ["O", 0.9067, 0.3311, 0.7492], ["Al", 0.4576, 0.7811, 0.6402], ["Al", 0.2853, 0.3488, 0.841], ["O", 0.0091, 0.1237, 0.6766], ["Ca", 0.7024, 0.7827, 0.7084], ["O", 0.4789, 0.7927, 0.6767], ["Ca", 0.8673, 0.8691, 0.8747], ["Al", 0.077, 0.5481, 0.7031], ["Al", 0.122, 0.8693, 0.9196], ["O", 0.4691, 0.3361, 0.6801], ["O", 0.6949, 0.0329, 0.7648], ["Al", 0.5544, 0.95, 0.7869], ["Al", 0.6448, 0.4784, 0.9455], ["O", 0.0121, 0.4644, 0.6305], ["Al", 0.5222, 0.6203, 0.8033], ["Al", 0.0012, 0.0712, 0.8295], ["Ca", 0.3523, 0.4654, 0.935], ["Al", 0.0313, 0.7941, 0.8245], ["Al", 0.1725, 0.4956, 0.8833], ["O", 0.0304, 0.0086, 0.6278], ["O", 0.4099, 0.5185, 0.8303], ["O", 0.1695, 0.355, 0.8657], ["O", 0.5831, 0.4492, 0.9111], ["O", 0.6924, 0.6406, 0.8083], ["O", 0.538, 0.5051, 0.6287], ["Al", 0.5455, 0.95, 0.698], ["Al", 0.4999, 0.3395, 0.6425], ["Al", 0.0614, 0.2146, 0.8917], ["O", 0.8187, 0.8593, 0.6614], ["Al", 0.834, 0.0283, 0.6626], ["Al", 0.3018, 0.7988, 0.751], ["Al", 0.8096, 0.4168, 0.7395], ["O", 0.2557, 0.0351, 0.9278], ["O", 0.9541, 0.5779, 0.7225], ["O", 0.9651, 0.1132, 0.7731], ["Ca", 0.8258, 0.8672, 0.7799], ["Al", 0.719, 0.0802, 0.8992], ["O", 0.4914, 0.0682, 0.6887], ["Al", 0.3163, 0.0229, 0.7976], ["Al", 0.3375, 0.9274, 0.8576], ["O", 0.9964, 0.499, 0.9611], ["Al", 0.5075, 0.2491, 0.8376], ["O", 0.1987, 0.526, 0.7236], ["O", 0.0493, 0.3716, 0.9096], ["O", 0.7246, 0.0081, 0.6927], ["O", 0.8799, 0.2722, 0.8055], ["O", 0.1588, 0.2237, 0.8157], ["O", 0.2095, 0.8568, 0.8852], ["O", 0.5771, 0.8946, 0.9104], ["Ca", 0.818, 0.3154, 0.6569], ["Al", 0.0096, 0.3569, 0.946], ["Al", 0.7778, 0.1507, 0.8308], ["O", 0.4445, 0.1932, 0.804], ["O", 0.8722, 0.0745, 0.9124], ["O", 0.1755, 0.8534, 0.7377], ["O", 0.8261, 0.6891, 0.6285], ["O", 0.6054, 0.7781, 0.6266], ["Al", 0.9909, 0.758, 0.7223], ["O", 0.6537, 0.1773, 0.9152], ["Al", 0.2335, 0.0413, 0.7401], ["O", 0.3034, 0.6291, 0.629], ["O", 0.3898, 0.9355, 0.7774], ["Ca", 0.4965, 0.35, 0.7657], ["Al", 0.8833, 0.9612, 0.9382], ["O", 0.4654, 0.5414, 0.7715], ["Al", 0.1938, 0.1366, 0.9431], ["O", 0.6497, 0.3283, 0.9625], ["O", 0.0275, 0.0846, 0.8658], ["O", 0.6256, 0.7737, 0.8641], ["Al", 0.6744, 0.19, 0.9505], ["Al", 0.4524, 0.491, 0.6874], ["Al", 0.3228, 0.5276, 0.7508], ["O", 0.6027, 0.0357, 0.8199], ["O", 0.9894, 0.9198, 0.815], ["O", 0.1952, 0.2372, 0.9151], ["O", 0.8133, 0.1251, 0.6346], ["O", 0.3043, 0.4967, 0.6743], ["O", 0.5578, 0.7987, 0.803], ["Al", 0.1681, 0.1644, 0.6444], ["Al", 0.1446, 0.1904, 0.7779], ["O", 0.9548, 0.6365, 0.8051], ["Al", 0.8529, 0.1851, 0.772], ["O", 0.4013, 0.176, 0.7326], ["O", 0.4464, 0.5822, 0.7187], ["O", 0.1573, 0.3147, 0.6315], ["O", 0.4447, 0.9258, 0.6295], ["Al", 0.4804, 0.7613, 0.8842], ["O", 0.0108, 0.6696, 0.9129], ["O", 0.7169, 0.8779, 0.9587], ["O", 0.3378, 0.2165, 0.6268], ["O", 0.0257, 0.0491, 0.9622], ["O", 0.3293, 0.2434, 0.9654], ["O", 0.1075, 0.0723, 0.726], ["O", 0.4303, 0.8287, 0.7255], ["O", 0.7371, 0.4463, 0.7707], ["O", 0.0151, 0.8353, 0.6869], ["O", 0.638, 0.315, 0.6316], ["O", 0.6212, 0.6137, 0.678], ["Al", 0.1596, 0.4671, 0.6494], ["O", 0.5366, 0.5243, 0.9633], ["O", 0.2216, 0.3391, 0.7569], ["O", 0.8632, 0.7815, 0.7386], ["O", 0.346, 0.6028, 0.8969], ["O", 0.455, 0.105, 0.8607], ["O", 0.1139, 0.7985, 0.9589], ["O", 0.1075, 0.5783, 0.863], ["O", 0.1118, 0.8199, 0.6312], ["Al", 0.0585, 0.6877, 0.8775], ["Ca", 0.4395, 0.2069, 0.9011], ["Al", 0.5507, 0.8633, 0.9472], ["O", 0.2118, 0.0684, 0.776], ["O", 0.8444, 0.2204, 0.9614], ["Al", 0.9696, 0.8362, 0.646], ["Al", 0.6758, 0.6825, 0.6446], ["Al", 0.5112, 0.2243, 0.7029], ["Ca", 0.2784, 0.9096, 0.664], ["Ca", 0.5945, 0.532, 0.8613], ["O", 0.7698, 0.1468, 0.8665], ["O", 0.6833, 0.3347, 0.7138], ["O", 0.5565, 0.0156, 0.9631], ["O", 0.2191, 0.0837, 0.6709], ["Al", 0.6096, 0.8857, 0.8368], ["O", 0.9547, 0.7344, 0.858], ["Al", 0.7659, 0.5286, 0.8045], ["O", 0.0213, 0.4015, 0.6815], ["O", 0.2268, 0.8992, 0.8259], ["Ca", 0.0507, 0.5024, 0.7926]]}, "definitions": "The barrier for holes is the channel's valence edge less the insulator's, and that for electrons is the insulator's conduction edge less the channel's. By our own rule, the glass's valence edge passes over one filled level for every 20 anions, which in oxides usually puts it 0.2 to 0.7 eV under the highest, and with nitrogen can put it further. Its conduction edge passes over up to as many empty levels that are spread over fewer than ten atoms.", "run_times": ["r²SCAN and HSE06 on the channel's crystal (4 atoms): 11 s on 16 vCPUs (Intel Xeon).", "melt, quench and vibrations of the glass with PET-MAD, 6 runs (120 atoms): 2,624 to 3,227 s each on 4 vCPUs (AMD EPYC).", "r²SCAN relaxation of the glass in the DFT code, 6 runs (120 atoms): 98 to 275 s each on 16 vCPUs (AMD EPYC).", "levels of the glass in the DFT code, once with HSE06 and twice with dielectric-dependent PBE0, 6 runs (120 atoms): 168 to 495 s each on 16 vCPUs (AMD EPYC, Intel Xeon).", "melt and quench of the insulator on the channel with PET-MAD, 10 runs (309 atoms): 784 to 3,010 s each on 16 vCPUs (AMD EPYC, Intel Xeon).", "r²SCAN relaxation of the stack in the DFT code, 10 runs (399 atoms): 341 to 1,289 s each on 16 vCPUs (AMD EPYC, Intel Xeon)."]}